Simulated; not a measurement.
{"formula": "TiMnNi2Pt2Al2", "space_group": "P-4m2", "property": "magnetocrystalline anisotropy and orbital moments", "method": {"name": "r²SCAN with spin–orbit coupling, in the projected form, by second variation, summed by tetrahedra", "program": "dft", "known_error": "On 20 ferromagnetic metals in our tests, given their measured structures and orders, it had the measured easy direction for 16 and the anisotropy constant within a factor of two for 10, but another order can reverse its sign. r²SCAN has no unique form for spins that can tilt. On 60 random magnets with small cells, in the DFT code but with smearing, older PAW data and coarser k-meshes, the spin–orbit part in its multicollinear form, which we trust less, differed from the projected form's by a median of 21%, and had the other sign for 6. In the projected form, second variation came within 10% of self-consistent runs for 56 of the 58 of those that had both."}, "notes": ["With so heavy an element, second variation can be a third off a self-consistent result.", "The anisotropy is for 0 K, and includes the dipolar energy. We haven't tested the orbital moments against measurements.", "An element's sites are numbered as they come in the structure.", "The remaining notes are on the crystal's structure and ground state.", "r²SCAN can give a metal moments that are too large, or that the real one lacks, and can choose the wrong order."], "caution": "The crystal's structure or ground state is in some doubt; see the notes after the results.", "values": {"anisotropy_constant_MJ_per_m3": -3.53, "anisotropy_energy_meV_per_magnetic_atom": -2.4, "easy_plane_at_right_angles_to": "c", "direction_is_clear_of_the_k_point_error": true, "field_that_turns_it_out_of_the_plane_T": 16, "spin_magnetisation_T": 0.57, "orbital_moments_μB": {"spins along c": {"Ti": 0.005, "Mn": 0.017, "Ni": 0.023, "Pt": 0.013, "Al1": 0.001}, "spins along a": {"Ti": 0.043, "Mn": 0.028, "Ni": 0.025, "Pt": 0.017, "Al1": -0.003}}}, "structure": {"cell": {"a": 4.387, "c": 5.699}, "sites": [["Ti", "1a", 0, 0, 0], ["Mn", "1c", 0.5, 0.5, 0.5], ["Ni", "2g", 0, 0.5, 0.2544], ["Pt", "2g", 0, 0.5, 0.7578], ["Al", "1b", 0.5, 0.5, 0], ["Al", "1d", 0, 0, 0.5]], "relaxed_in": "r²SCAN", "starting_structure": "a calculated one from the Open Quantum Materials Database"}, "ground_state": {"method": "r²SCAN", "program": "dft", "energy_above_hull_meV_per_atom": 24, "magnetic_order": "ferromagnetic", "kind_of_order_is_decided_in_this_method": false}, "notes_on_the_results": {"notes": ["Spin–orbit coupling is added to the collinear state by second variation. In r²SCAN the spin moments within atomic spheres are Ti 0.16, Mn 3.90, Ni 0.47, Pt 0.14 μB. The magnetic atoms are taken to be those of Mn.", "The spins lie in the plane at right angles to c. Along c they cost 2.42 meV per magnetic atom more, so K = −3.53 MJ/m³, to within about 0.12 from the k-points and how they are summed.", "In meV per magnetic atom, the energy along a less that along c is made of −2.23 from spin–orbit coupling in second variation with smearing, −0.17 from removing the smearing and −0.02 from the dipolar fields between the atoms (without a sample's shape). Half the change in each element's spin–orbit energy is Ti +0.05, Mn −0.13, Ni +0.18, Pt −2.10, Al +0.01. That splits what two elements cause together equally between them, and would add up to the first part if second order were exact.", "Orbital moments are means over a site's atoms, projected on orthogonalised (Löwdin) atomic orbitals, in second variation, and positive where parallel to the atom's spin.", "As a magnet it has no easy axis, and so no magnetic hardness.", "The dipolar part is summed over the spin density of the run without spin–orbit coupling. It leaves out each atom's field on itself, taking an atom to be all the points that lie nearest to it.", "In its projected form, r²SCAN sees the spin density only along the direction that is being tested, so a tilt of the spins away from that direction has no exchange field.", "The finest k-mesh has 11,664 points. The directions' energies are summed on it by tetrahedra, which have no smearing but converge more slowly with the k-mesh. The density, the spin and orbital moments and the elements' shares have a Gaussian smearing of 0.1 eV. The PAW data and the cutoff, of 627 eV, are the defaults of the DFT code.", "The remaining notes are on the crystal's structure and ground state.", "The magnetic order is undecided, since the lowest states are too close to rank with confidence."]}, "run_times": {"this_property": ["r²SCAN single point (8 atoms, 432 k-points, spin-polarised): 1.7 min on 4 vCPUs (Intel Xeon).", "NumPy and SciPy, dipolar sum over the spin density: 11 s on 4 vCPUs (Intel Xeon).", "r²SCAN single point with force-theorem magnetic anisotropy, continued from the converged state, 2 runs (8 atoms, 432 k-points, spin-polarised): 12 min (3,456-point k-mesh for the non-self-consistent bands) and 26 min (11,664-point k-mesh for the non-self-consistent bands) on 4 vCPUs (Intel Xeon).", "Together these used 2.6 vCPU-hours."]}}